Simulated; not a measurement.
{"formula": "Sc2CoIn", "space_group": "P4/mmm", "property": "pair of antisites", "of": {"defect": "Co and In on each other's sites", "charge": 0}, "method": {"name": "r²SCAN supercell, relaxed in a fixed cell", "program": "dft", "known_error": "It wasn't checked against measurement; in our tests larger cells changed it by up to 0.52 eV, and may change it by more where the two atoms aren't neighbours or leave their sites."}, "notes": ["Two nearby atoms of unlike elements, from among Co, In and Sc, were exchanged in a ferromagnetic supercell of 48 atoms that repeats every 10.2 Å, and all atoms were relaxed in the fixed cell.", "The remaining notes are on the crystal's structure and ground state.", "r²SCAN can give a metal moments that are too large, or that the real one lacks, and can choose the wrong order."], "caution": "The crystal's structure or ground state is in some doubt; see the notes after the results.", "values": {"energy_to_exchange_two_nearby_atoms_eV": 1.16}, "structure": {"cell": {"a": 3.276, "c": 7.121}, "sites": [["Sc", "2g", 0, 0, 0.2111], ["Co", "1c", 0.5, 0.5, 0], ["In", "1d", 0.5, 0.5, 0.5]], "relaxed_in": "r²SCAN", "starting_structure": "a calculated one from the Open Quantum Materials Database"}, "ground_state": {"method": "r²SCAN", "program": "dft", "energy_above_hull_meV_per_atom": 0, "magnetic_order": "ferromagnetic", "kind_of_order_is_decided_in_this_method": false}, "notes_on_the_results": {"notes": ["The cheapest pair is Co–In (3.56 Å), whose exchange takes 1.16 eV.", "The mean distance to the atoms that were nearest to each site goes from 2.76 to 2.89 Å with In on Co's site (8 Sc) and from 3.16 to 3.09 Å with Co on In's site (8 Sc and 4 In, which end at 3.01 to 3.27 Å).", "The exchanged atoms' moments: Co +1.8 μB, against +1.6 on its own site. Each is counted in a sphere whose size follows the atom's shortest bond, so part of a change can come from that. It changes the crystal's net moment by −0.38 μB.", "A learned potential (PET-OMat) gave DFT its first guesses, and found no other low minimum by pushing the atoms around this pair, leaving aside any in which it goes back. Also relaxed: In–Sc (3.10 Å), 0.95 eV higher. That comparison is only on the relaxation's coarser k-points. A further pair was relaxed only with that potential, which puts Co–Sc (2.76 Å) higher, though it can misrank them.", "The remaining notes are on the crystal's structure and ground state.", "The magnetic order is undecided, since the lowest states are too close to rank with confidence."]}, "run_times": {"this_property": ["The learned potential PET-OMat, relaxations of a supercell with an antisite pair (48 atoms, 3 defect positions): 20 s on 16 vCPUs (AMD EPYC).", "r²SCAN relaxation in a fixed cell, 3 runs (48 atoms, 3×3×3 k-mesh, spin-polarised): from 2.5 min (3 steps) to 3.2 min (4 steps) on 16 vCPUs (AMD EPYC), summing to 8.4 min.", "r²SCAN single point, 5 runs (spin-polarised): from 43 s (4 atoms, 2,160 k-points) to 9.7 min (48 atoms, 180 k-points) on 16 vCPUs (AMD EPYC), summing to 18 min.", "r²SCAN single point (4 atoms, 324 k-points, spin-polarised): 19 s on 4 vCPUs (AMD EPYC).", "Together these used 7.2 vCPU-hours.", "Its runs, timed or not, include those on the perfect crystal."]}}